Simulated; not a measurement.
{"material": "amorphous Sn₀.₇La₀.₃O₁.₈₅ on 4H-SiC", "family": "amorphous insulators on GaN and silicon carbide", "design": {"channel": "4H-SiC", "host": "Sn", "guest": "La", "share": 0.3, "nitrogen": 0}, "what": "one cell of amorphous Sn₀.₇La₀.₃O₁.₈₅", "formula": "La12Sn28O74", "method": "Quenched from the melt with the learned potential PET-MAD, which also gave the vibrations, and relaxed with its cell in r²SCAN (our DFT code). The gap with vibrations is from one snapshot, so its difference from the gap at rest is noisy. A gap is at Γ. It passes over one filled level for every 20 anions, and up to as many empty ones that are spread over fewer than ten atoms. The optical permittivity is from r²SCAN in VASP.", "check_against_measurements": {"summary": "Barriers for holes were compared with 18 photoemission values from three groups, mostly of simple oxides on GaN. A change of insulator within one group's values was 0.63 eV off, against 1.03 eV for predicting no change, but among the metal oxides alone it was hardly better than predicting no change. Barriers for electrons failed the same check (1.6 eV off, no better than no change), and oxynitrides, the interface's own dipole and the other properties are unchecked.", "properties": {"barrier for holes": {"bar": "missed, with an error in a change of 0.63 eV, where 0.5 was allowed and predicting no change gives 1.03", "least_change_taken_as_resolved": "0.65 eV"}}, "failed": {"barrier for electrons": "an error in a change of 1.63 eV, against a bar of 0.50 and 1.60 for predicting no change"}}, "known_limit": "Against 12 measured cases on GaN and SiC, ten of this method's conduction edges were within about 0.8 eV, as often high as low. MgO's was about 3 eV too low, and that of an oxide of Al and Ti 1.5 eV too high. So a change in the barrier for electrons between insulators was no better than predicting none.", "caveats": ["By our own rule, a cell is partly crystallised if its cations' strongest Bragg peak is over half a perfect crystal's. Glassy ones have 0.15 to 0.4 of it, and some lie between.", "The hybrid's gaps of these glasses can miss those of real films by about 2 eV either way. Silica's is 9.9 eV against a measured 8.9 (Afanas'ev and Stesmans, 2000), and MgO's barriers on GaN are 2.3 eV for holes and 0.1 for electrons, against a measured 1.2 and 2.8 (Supardan and colleagues, 2019)."], "quench_ps": 14.4, "partly_crystallised": false, "density_g_cm3": 6.354, "optical_permittivity_zz": 4.122, "gap_ev": {"r2scan": 2.274, "hse06": 3.273, "dielectric_dependent_pbe0": 3.939, "dielectric_dependent_pbe0_with_vibrations": 3.757}, "cations": {"La": {"anions_around": 7.5, "median_bond_angstrom": 2.506}, "Sn": {"anions_around": 5.679, "median_bond_angstrom": 2.058}}, "largest_force_left_ev_angstrom": 0.024, "structure_from_learned_potential": {"lattice_angstrom": [[11.759, 0.0, 0.0], [0.0, 11.759, 0.0], [0.0, 0.0, 11.759]], "sites_fractional": [["O", 0.3055, 0.5628, 0.294], ["O", 0.6096, 0.3052, 0.8118], ["O", 0.8068, 0.5557, 0.1089], ["O", 0.1297, 0.3547, 0.6009], ["Sn", 0.2166, 0.9509, 0.2825], ["Sn", 0.4372, 0.025, 0.4223], ["La", 0.7213, 0.6762, 0.741], ["Sn", 0.5964, 0.2638, 0.1358], ["O", 0.4815, 0.2128, 0.0151], ["O", 0.7221, 0.8699, 0.494], ["O", 0.4507, 0.9253, 0.5624], ["Sn", 0.8275, 0.0133, 0.7852], ["O", 0.8779, 0.0056, 0.1914], ["O", 0.5075, 0.5099, 0.8277], ["O", 0.7925, 0.5204, 0.3402], ["Sn", 0.5647, 0.2908, 0.4062], ["La", 0.2947, 0.5624, 0.8118], ["O", 0.1891, 0.9571, 0.6724], ["O", 0.759, 0.4933, 0.8896], ["La", 0.409, 0.0234, 0.033], ["O", 0.5923, 0.6265, 0.1511], ["Sn", 0.7383, 0.6529, 0.2428], ["O", 0.789, 0.967, 0.9643], ["Sn", 0.5653, 0.7866, 0.496], ["O", 0.3851, 0.3236, 0.7711], ["O", 0.9687, 0.8825, 0.5861], ["Sn", 0.1823, 0.775, 0.0506], ["O", 0.045, 0.9238, 0.3008], ["O", 0.961, 0.1914, 0.112], ["O", 0.0377, 0.4109, 0.0736], ["O", 0.3687, 0.0535, 0.8242], ["O", 0.5116, 0.8897, 0.3576], ["O", 0.1915, 0.0826, 0.9962], ["Sn", 0.0677, 0.3185, 0.76], ["O", 0.8544, 0.7756, 0.3143], ["O", 0.3789, 0.4815, 0.6186], ["O", 0.56, 0.8787, 0.1411], ["O", 0.6852, 0.0879, 0.6829], ["O", 0.2421, 0.7844, 0.3397], ["Sn", 0.202, 0.0326, 0.8321], ["Sn", 0.1152, 0.2265, 0.0529], ["Sn", 0.302, 0.2163, 0.2863], ["O", 0.1512, 0.1147, 0.2519], ["Sn", 0.9472, 0.8394, 0.177], ["O", 0.1096, 0.4855, 0.7852], ["O", 0.5168, 0.4555, 0.4135], ["O", 0.9372, 0.6866, 0.7897], ["O", 0.6574, 0.7036, 0.9314], ["Sn", 0.3705, 0.5307, 0.4539], ["O", 0.1267, 0.6574, 0.9355], ["Sn", 0.1394, 0.6424, 0.3423], ["Sn", 0.0448, 0.0323, 0.6152], ["Sn", 0.4604, 0.3549, 0.9196], ["O", 0.1438, 0.2899, 0.9034], ["O", 0.6048, 0.1101, 0.4259], ["O", 0.268, 0.9816, 0.4408], ["O", 0.3134, 0.6709, 0.0771], ["Sn", 0.5299, 0.4111, 0.6837], ["La", 0.5409, 0.9611, 0.7352], ["O", 0.7273, 0.3017, 0.4938], ["Sn", 0.7542, 0.1348, 0.5362], ["Sn", 0.7659, 0.3184, 0.8689], ["O", 0.8378, 0.1587, 0.882], ["La", 0.6928, 0.9539, 0.2886], ["O", 0.207, 0.8657, 0.8932], ["O", 0.0007, 0.9612, 0.7986], ["O", 0.7383, 0.8742, 0.7657], ["Sn", 0.0704, 0.3561, 0.436], ["O", 0.371, 0.0562, 0.2519], ["O", 0.9372, 0.4272, 0.5258], ["O", 0.6698, 0.4968, 0.6303], ["Sn", 0.6646, 0.8538, 0.0094], ["La", 0.0364, 0.5833, 0.6192], ["O", 0.7806, 0.7928, 0.1279], ["O", 0.5122, 0.2811, 0.5768], ["La", 0.2238, 0.4899, 0.124], ["O", 0.0319, 0.7095, 0.4572], ["O", 0.5405, 0.9281, 0.9231], ["O", 0.3861, 0.1834, 0.4395], ["O", 0.0247, 0.8485, 0.0279], ["Sn", 0.777, 0.4745, 0.5011], ["La", 0.3084, 0.2488, 0.6087], ["Sn", 0.8202, 0.1103, 0.0553], ["La", 0.9662, 0.5369, 0.9363], ["La", 0.4364, 0.7315, 0.232], ["Sn", 0.9879, 0.0929, 0.3246], ["O", 0.8368, 0.0627, 0.4059], ["O", 0.7583, 0.287, 0.0418], ["O", 0.0643, 0.4858, 0.3176], ["O", 0.6252, 0.7073, 0.3545], ["La", 0.2627, 0.8087, 0.5489], ["O", 0.2098, 0.5885, 0.4967], ["O", 0.0713, 0.1232, 0.4762], ["Sn", 0.8779, 0.7894, 0.4832], ["O", 0.2371, 0.3303, 0.4015], ["O", 0.6849, 0.3117, 0.2712], ["O", 0.9713, 0.2646, 0.3334], ["O", 0.9108, 0.3715, 0.795], ["O", 0.1278, 0.1573, 0.7219], ["La", 0.8787, 0.3839, 0.2052], ["O", 0.169, 0.7137, 0.7055], ["O", 0.5617, 0.754, 0.6614], ["O", 0.4666, 0.273, 0.2559], ["O", 0.076, 0.6993, 0.1863], ["Sn", 0.6554, 0.5539, 0.0119], ["O", 0.2756, 0.8923, 0.1344], ["O", 0.3275, 0.4498, 0.9674], ["Sn", 0.0654, 0.7953, 0.819], ["O", 0.2466, 0.2889, 0.1422], ["O", 0.8944, 0.1107, 0.6493], ["O", 0.6664, 0.102, 0.1378], ["O", 0.8311, 0.6415, 0.5612], ["O", 0.5646, 0.4146, 0.0465], ["O", 0.4212, 0.6953, 0.4658]]}, "structure_after_r2scan": {"lattice_angstrom": [[11.278, -0.077, 0.151], [-0.077, 11.832, 0.159], [0.151, 0.159, 12.097]], "sites_fractional": [["O", 0.3155, 0.5723, 0.2986], ["O", 0.6063, 0.3054, 0.8124], ["O", 0.819, 0.539, 0.1181], ["O", 0.1262, 0.3426, 0.5972], ["Sn", 0.2202, 0.9529, 0.2773], ["Sn", 0.4371, 0.0238, 0.4242], ["La", 0.7107, 0.6646, 0.7485], ["Sn", 0.5958, 0.2714, 0.1302], ["O", 0.4766, 0.2199, 0.0159], ["O", 0.7223, 0.876, 0.4895], ["O", 0.4489, 0.9235, 0.562], ["Sn", 0.8152, 0.0099, 0.7883], ["O", 0.8552, 0.9888, 0.1678], ["O", 0.5001, 0.5045, 0.8125], ["O", 0.7951, 0.5183, 0.3433], ["Sn", 0.5672, 0.2903, 0.4031], ["La", 0.2948, 0.5564, 0.796], ["O", 0.2125, 0.9769, 0.6773], ["O", 0.7687, 0.4886, 0.8962], ["La", 0.4337, 0.0256, 0.0393], ["O", 0.5983, 0.6166, 0.1626], ["Sn", 0.7444, 0.6508, 0.2499], ["O", 0.7904, 0.9635, 0.9596], ["Sn", 0.5621, 0.7829, 0.498], ["O", 0.3756, 0.3132, 0.7687], ["O", 0.9938, 0.8857, 0.5667], ["Sn", 0.1911, 0.7767, 0.0484], ["O", 0.0386, 0.9393, 0.2946], ["O", 0.9561, 0.1892, 0.1217], ["O", 0.0589, 0.4137, 0.0873], ["O", 0.384, 0.0529, 0.8402], ["O", 0.5109, 0.8872, 0.362], ["O", 0.1844, 0.1145, 0.9809], ["Sn", 0.0434, 0.3164, 0.7461], ["O", 0.854, 0.7806, 0.3126], ["O", 0.3734, 0.4711, 0.6126], ["O", 0.5774, 0.8755, 0.1469], ["O", 0.6704, 0.079, 0.6815], ["O", 0.2472, 0.7885, 0.3347], ["Sn", 0.2112, 0.037, 0.8382], ["Sn", 0.1044, 0.2485, 0.0432], ["Sn", 0.3057, 0.2206, 0.2843], ["O", 0.1607, 0.1195, 0.2684], ["Sn", 0.9487, 0.8452, 0.1704], ["O", 0.102, 0.4778, 0.7767], ["O", 0.5288, 0.4545, 0.4171], ["O", 0.9322, 0.6817, 0.8022], ["O", 0.6548, 0.691, 0.9396], ["Sn", 0.3697, 0.5218, 0.4529], ["O", 0.1368, 0.657, 0.9367], ["Sn", 0.1399, 0.6488, 0.3353], ["Sn", 0.0494, 0.0295, 0.6332], ["Sn", 0.4552, 0.3531, 0.9118], ["O", 0.0146, 0.3085, 0.9102], ["O", 0.6079, 0.1115, 0.4264], ["O", 0.263, 0.9785, 0.4348], ["O", 0.3236, 0.6761, 0.0856], ["Sn", 0.5244, 0.3982, 0.6793], ["La", 0.5281, 0.9407, 0.7412], ["O", 0.7352, 0.3017, 0.4876], ["Sn", 0.7495, 0.1356, 0.5414], ["Sn", 0.7704, 0.3178, 0.8634], ["O", 0.8259, 0.1538, 0.8783], ["La", 0.6945, 0.9686, 0.2907], ["O", 0.2141, 0.8699, 0.892], ["O", 0.9963, 0.9527, 0.7921], ["O", 0.734, 0.8658, 0.7654], ["Sn", 0.0911, 0.3961, 0.438], ["O", 0.383, 0.0577, 0.2531], ["O", 0.9438, 0.453, 0.5181], ["O", 0.6674, 0.4933, 0.631], ["Sn", 0.6755, 0.8399, 0.013], ["La", 0.0216, 0.596, 0.6293], ["O", 0.7976, 0.764, 0.1163], ["O", 0.5135, 0.2737, 0.573], ["La", 0.2527, 0.4863, 0.1331], ["O", 0.038, 0.7125, 0.4559], ["O", 0.5438, 0.9093, 0.9296], ["O", 0.3866, 0.1827, 0.4337], ["O", 0.0273, 0.8453, 0.0176], ["Sn", 0.7727, 0.4777, 0.5013], ["La", 0.2992, 0.2363, 0.6045], ["Sn", 0.8168, 0.1098, 0.0492], ["La", 0.9778, 0.5227, 0.9445], ["La", 0.4454, 0.735, 0.2391], ["Sn", 0.0117, 0.1077, 0.3621], ["O", 0.8447, 0.0745, 0.4102], ["O", 0.7574, 0.2878, 0.0338], ["O", 0.0703, 0.4972, 0.2984], ["O", 0.6227, 0.6976, 0.3638], ["La", 0.2465, 0.8158, 0.5449], ["O", 0.1876, 0.5541, 0.4854], ["O", 0.0953, 0.1238, 0.5027], ["Sn", 0.8808, 0.7971, 0.478], ["O", 0.258, 0.3491, 0.3943], ["O", 0.6906, 0.3024, 0.2653], ["O", 0.9986, 0.2778, 0.3543], ["O", 0.8746, 0.3574, 0.732], ["O", 0.1244, 0.1628, 0.741], ["La", 0.8881, 0.3754, 0.2199], ["O", 0.1671, 0.7209, 0.7094], ["O", 0.5552, 0.7463, 0.6601], ["O", 0.4672, 0.2898, 0.253], ["O", 0.0785, 0.7177, 0.1871], ["Sn", 0.6703, 0.5477, 0.0272], ["O", 0.2714, 0.9054, 0.1263], ["O", 0.3077, 0.439, 0.9541], ["Sn", 0.0625, 0.7922, 0.8355], ["O", 0.2466, 0.2843, 0.1391], ["O", 0.8896, 0.103, 0.6509], ["O", 0.6519, 0.1056, 0.128], ["O", 0.822, 0.6533, 0.5622], ["O", 0.5527, 0.4216, 0.0427], ["O", 0.4077, 0.6895, 0.4804]]}, "run_times": ["r²SCAN and HSE06 on the channel's crystal in our DFT code (8 atoms): 8 s on 16 vCPUs (Intel Xeon).", "melt, quench and vibrations of the glass with PET-MAD, 6 runs (114 atoms): 973 to 2,774 s each on 4 vCPUs (AMD EPYC, Intel Xeon).", "r²SCAN relaxation of the glass in our DFT code, 6 runs (114 atoms): 178 to 932 s each on 16 vCPUs (AMD EPYC, Intel Xeon).", "levels of the glass in our DFT code, once with HSE06 and twice with dielectric-dependent PBE0, 6 runs (114 atoms): 423 to 770 s each on 16 vCPUs (AMD EPYC, Intel Xeon).", "melt and quench of the insulator on the channel with PET-MAD, 10 runs (277 atoms): 722 to 1,480 s each on 16 vCPUs (AMD EPYC, Intel Xeon).", "r²SCAN relaxation of the stack in our DFT code, 10 runs (373 atoms): 192 to 1,223 s each on 16 vCPUs (AMD EPYC, Intel Xeon)."]}